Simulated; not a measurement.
{"formula": "EuAuCd", "space_group": "Pnma", "property": "optical response and colour of a metal", "method": {"name": "r²SCAN", "program": "dft", "known_error": "In our tests on 21 metals, its reflectance near 633 nm missed the measured one by 4 percentage points in the median, but by 19 to 28 in copper, TiN and AuAl₂, and in an earlier test by 38 in VN."}, "notes": ["The spectrum is that of independent particles, without local fields or spin–orbit coupling. The free electrons' damping isn't calculated, but taken as 0.1 eV. The transitions between bands are smeared by 0.1 eV, and their lifetimes, which would smooth peaks and dips, are left out.", "A reflectance is a flat surface's at normal incidence, and the colour is that of its mirror reflection in daylight. They and ε are means over polarisations. The film is free-standing and has that mean ε, and the sunlight is AM1.5G. The sphere is far smaller than the wavelength, and a value for a range is a mean over photon energy.", "r²SCAN puts the filled d bands of Au too high, so any transitions from them begin too low, in a true metal by some tenths of an eV. These are the figures of the magnetic order that is given, and can change much with that order. The plasma energy and colour can be far off if the moments are false. r²SCAN misplaces the f levels of Eu, so the transitions from or to them are unreliable.", "The lowest plasmon is taken as the first energy at which ε₁ rises through zero with an ε₂ under 2, or under 5 if that zero is sharp. The strongest peak of energy loss can lie far higher. Over 8 eV ε₁ often grazes zero, so the plasmon can be many eV wide, and another zero could have counted. Its energy hasn't been tested against measurement.", "The remaining notes are on the crystal's structure and ground state.", "r²SCAN puts Eu's filled 4f levels too high, which narrows the gap of a compound of divalent Eu or closes it, and its volume can be 5% too small.", "r²SCAN can choose the wrong magnetic order in a metal."], "caution": "The crystal's structure or ground state is in some doubt; see the notes after the results.", "structure": {"cell": {"a": 7.513, "b": 4.481, "c": 8.839}, "sites": [["Eu", "4c", 0.0408, 0.25, 0.1832], ["Au", "4c", 0.2554, 0.25, 0.8741], ["Cd", "4c", 0.1425, 0.25, 0.5604]], "relaxed_in": "r²SCAN", "starting_structure": "a measured one from the Crystallography Open Database"}, "values": {"unscreened_plasma_energy_of_free_electrons_eV": 2.53, "least_unscreened_plasma_energy_over_polarisations_eV": 2.19, "polarisation_of_plasmon_and_onset": "along a", "lowest_plasmon_eV": 8.58, "interband_onset_eV": null, "reflectance_percent": {"450 nm": 53, "550 nm": 57, "633 nm": 60, "650 nm": 62}, "permittivity_at_633_nm": {"ε1": -7.2, "ε2": 14}, "interband_ε2": {"0.5 eV": 81, "0.75 eV": 54, "1 eV": 38, "1.25 eV": 29, "1.5 eV": 22, "2 eV": 14, "3 eV": 7.5, "5 eV": 5.4}, "plasmonic_quality_−ε1/ε2_at_633_nm": 0.52, "colour_CIELAB": {"L*": 80, "a*": 0, "b*": 4, "C*": 4}, "sunlight_absorbed_by_an_opaque_piece_percent": 37, "daylight_through_a_10_nm_film_percent": 32, "width_of_hyperbolic_range_eV": 0.0, "absorption_of_a_small_sphere_in_water_um2_per_um3": {"400 to 700 nm": 25, "700 to 1350 nm": 5.2}, "mean_interband_ε2_from_800_to_2500_nm": 42}, "ground_state": {"method": "r²SCAN", "program": "dft", "energy_above_hull_meV_per_atom": 0, "magnetic_order": "antiferromagnetic"}, "notes_on_the_results": {"notes": ["The free electrons' plasma energy is 2.53 eV (2.8 along a, 2.6 along b and 2.2 along c). The plasmon is given for light polarised along a, where the crystal conducts best. That polarisation's ε₁ first rises through zero at 4.70 eV, but with an ε₂ of 4.5 that is too damped to count as a plasmon. With such a loss a zero counts only if its width is under a fifth of its energy, and this one's width is 2.86 eV. The lowest zero that is sharp, or has little loss, is the plasmon at 8.58 eV. By axis, the lowest plasmons are: none under 8 eV (a zero at 4.70 eV is too damped) along a, none under 8 eV (a zero at 4.45 eV is too damped) along b and 7.94 eV (a zero at 4.54 eV is too damped) along c.", "Up to 8 eV, the mean ε₂ of the transitions between bands has a local peak of 5.6 at 5.2 eV. For light polarised along a, the ε₂ of the transitions between bands is already over 1 at 0.3 eV, the lowest energy that is looked at, so no onset is given. A clear window, in which it stays under 1 just above the plasmon, is looked for only where the plasmon lies under 5 eV.", "At 633 nm, depending on the polarisation, it reflects 59% along a, 60% along b and 62% along c, a contrast of 3 points.", "Between 0.5 and 5 eV, a small sphere of it in water absorbs with its most prominent peak at 4.20 eV, where its cross-section for each volume is 78 μm² per μm³ and ε is −1.2 + 3.7i for the polarisation that absorbs most. The sphere's plasmon needs ε₁ near −3.5 and a small ε₂.", "From 4.45 eV to 4.70 eV, ε₁ is negative for one polarisation and positive for another, and that is the widest of several such stretches. But to count as hyperbolic it has to be larger in size than ε₂ in both, and no such range is 0.05 eV wide. Within that stretch it comes nearest at 4.55 eV, where ε is −0.41 + 4.6i along a, 0.40 + 4.1i along b and 0.06 + 3.8i along c.", "The remaining notes are on the crystal's structure and ground state.", "Spin–orbit coupling takes the ground state's density of states at the Fermi level from 0.70 to 0.87 per eV per atom. So large a change may come from a sharp peak, and is then unreliable."]}, "run_times": {"this_property": ["r²SCAN single point with independent-particle optics (24 atoms, 160 k-points, 80-point k-mesh for the optics, 488 bands, k·p interpolation between the k-points, spin-polarised): 8.4 min on 16 vCPUs (AMD EPYC)."]}}